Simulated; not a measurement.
{"formula": "Y2CoCuC", "space_group": "P4/mmm", "property": "relaxed structure and formation energy", "method": {"name": "r²SCAN", "program": "dft", "known_error": "On magnetic metals in our tests, it missed measured formation enthalpies by 0.08 eV per atom and volumes by 2% on average. Its competing phases and elements may have used any of our builds. Put on one zero, their energies agreed within 0.13 meV per atom in nine of ten, but about one magnetic run in fifty ended in another state."}, "notes": ["A learned potential took the relaxation's first steps, and DFT finished it. No distortion of lower symmetry was looked for, except any that an order of spins or orbitals brings, so the crystal may be unstable against one.", "The hull is built from a list of measured and predicted phases of these elements, in the same method. Most of those were relaxed by a learned potential and then loosely by DFT, which in a few left the potential's cell as it was.", "In our tests the cohesive energies of 22 transition metals missed by 0.4 eV per atom on average, and a compound carries its elements' errors in proportion.", "The states at the Fermi level are averaged over about 0.1 eV.", "Our list of phases has no other structure of this formula, so none was compared.", "r²SCAN puts the magnetic metals Cr, Fe and Co too low in energy beside many of their compounds, so one that has been made can seem unstable, most of all where that element is among its competing phases. In our tests, the formation energies of CoSb, Co₂P, Zr₂Co, HfCo₂, FeGe, FeSi and Cr₃Si lay about 0.1 to 0.2 eV per atom above measured ones, but those of Pt's alloys with Cr or Fe (CrPt₃, FePt, FePt₃ and Fe₃Pt) lay about as far below."], "caution": "Some of these results are doubtful; see the notes after them.", "values": {"formation_energy_eV_per_atom": -0.319, "energy_above_hull_meV_per_atom": 1, "cohesive_energy_eV_per_atom": 5.21, "band_gap_eV": 0.0, "states_at_fermi_level_per_eV_per_atom": 0.42, "unenhanced_sommerfeld_coefficient_mJ_per_K2_per_mol_of_atoms": 1.0, "density_g_per_cm3": 5.91, "volume_Å3_per_atom": 17.54, "magnetic_order": "antiferromagnetic", "kind_of_order_is_decided_in_this_method": true, "net_moment_μB_per_formula_unit": 0.0, "dimensions_of_bonding": 3, "is_polar": false, "nearest_neighbours_Å": {"Co–C": 1.79, "Y–C": 2.47, "Y–Cu": 3.05}, "neighbours": {"Y": "2 C at 2.47 Å (180° apart), 4 Co at 3.05 Å, 4 Cu at 3.05 Å and 6 Y (4 at 3.50 and 2 at 3.59 Å)", "Co": "2 C at 1.79 Å (180° apart) and 8 Y at 3.05 Å", "Cu": "8 Y at 3.05 Å", "C": "2 Co at 1.79 Å (180° apart) and 4 Y at 2.47 Å [CCo₂Y₄ octahedron]"}, "shortest_distances_of_other_pairs_Å": {"Co–Cu": 3.5, "Co–Co": 3.59, "Cu–Cu": 3.59}, "lowest_mixture_of_other_formulas": [{"formula": "YCoC", "space_group": "P4_2/mmc", "share_of_atoms": 0.382, "formation_energy_eV_per_atom": -0.37, "structure_is_from": "the Materials Project"}, {"formula": "YCu2", "space_group": "Imma", "share_of_atoms": 0.3, "formation_energy_eV_per_atom": -0.244, "structure_is_from": "the Materials Project"}, {"formula": "Y2C", "space_group": "R-3m", "share_of_atoms": 0.218, "formation_energy_eV_per_atom": -0.418, "structure_is_from": "the Materials Project"}, {"formula": "Y3Co8", "space_group": "Im-3m", "share_of_atoms": 0.1, "formation_energy_eV_per_atom": -0.14, "structure_is_by_analogy": true}], "energy_above_that_mixture_meV_per_atom": 1}, "structure": {"cell": {"a": 4.944, "c": 3.588}, "sites": [["Y", "2e", 0, 0.5, 0.5], ["Co", "1a", 0, 0, 0], ["Cu", "1c", 0.5, 0.5, 0], ["C", "1b", 0, 0, 0.5]], "relaxed_in": "r²SCAN", "before_relaxation": {"source": "a calculated one from the Open Quantum Materials Database", "space_group": "P4/mmm", "cell": {"a": 4.952, "c": 3.607}, "sites": [["Y", "2e", 0, 0.5, 0.5], ["Co", "1a", 0, 0, 0], ["Cu", "1c", 0.5, 0.5, 0], ["C", "1b", 0, 0, 0.5]]}}, "notes_on_the_results": {"notes": ["The formation energy is relative to hcp Y (ferromagnetic in r²SCAN, unlike the real metal; the moments lower that metal by about 40 meV per Y atom), ferromagnetic fcc Co (lower in r²SCAN than its usual form), fcc Cu and graphite.", "DFT often gives a metal weak moments that the real one lacks, so this one's may not be real."]}, "run_times": {"relaxation_and_ground_state": ["The learned potential PET-OMat, first guess at the structure, which DFT may not use (5 atoms): 8 s on 4 vCPUs (AMD EPYC).", "r²SCAN single point, 13 runs: from 6 s (5 atoms, 350 k-points, light settings) to 41 s (10 atoms, 490 k-points, spin-polarised) on 4 vCPUs (AMD EPYC), summing to 3.4 min.", "r²SCAN single point (20 atoms, 96 k-points, spin-polarised, light settings): 22 s on 16 vCPUs (AMD EPYC).", "r²SCAN relaxation, 2 runs (5 atoms, 432 k-points, 5 steps): 12 to 13 s each on 4 vCPUs (AMD EPYC).", "r²SCAN relaxation (10 atoms, 216 k-points, spin-polarised, 5 steps): 12 s on 16 vCPUs (AMD EPYC).", "r²SCAN single point with band energies (10 atoms, 490 k-points, bands at 144 k-points, spin-polarised): 15 s on 16 vCPUs (AMD EPYC).", "Together these used 29 vCPU-minutes."]}}